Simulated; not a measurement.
{"fragment": "CCHCHCHCHO", "formula": "C5H4O", "face": "Rh(211)", "about": "Part of a network of reactions for the thermal atomic layer deposition of Rh on itself. The slab was cut from the crystal at rev-vdW-DF2's lattice (a = 3.811 Å), and is 8.4 Å thick, with its lowest 50% of atoms held. It has (111) terraces three atoms wide, between (100) steps. In rev-vdW-DF2's tests of this slab with Cl, CO and an adatom, a finer k-mesh than the energies' moved an energy of adsorption by up to 0.02 eV (1.3%), a wider cell (where the site was the same) by 0.006 eV (0.4%), and more held layers by 0.03 eV (1.7%), where the percentages are of those energies' mean size. The clean slab has no moment in rev-vdW-DF2, but r²SCAN+rVV10 has a magnetic state that is 2 meV an atom lower, which isn't used.", "method": "Plane-wave PAW DFT. rev-vdW-DF2 made the structures and vibrations, from starts that learned potentials proposed, and r²SCAN+rVV10, optB88-vdW and RPBE are single points on those structures. optB88-vdW is close kin to rev-vdW-DF2, so their agreement shows little, and RPBE has no dispersion, so it binds large fragments too weakly. A star marks what is adsorbed. Each fragment is alone in its cell on a clean face, where a film that grows is crowded and rough. Energies are electronic, with no zero-point energy unless they say so. The slab is Rh72, with its lowest 36 atoms held, in a cell of 1.07 nm² by 25 Å, with a dipole correction. Its k-mesh is 2×2 shifted for structures and 3×3 for energies, which are extrapolated from a Gaussian smearing of 0.2 eV. Each energy had a search for lower electronic states. rev-vdW-DF2's also tested for a magnet, and the other methods have spin only where it found one. Free molecules and solids were relaxed in rev-vdW-DF2 too, in cells and meshes of their own, and each method has one cutoff for them and the slab. Atoms count as bonded within 1.22 times the sum of their covalent radii plus 0.1 Å, and hollows of different stacking aren't told apart. Wavenumbers are with the slab held still, so by the reduced mass the stretch of a bond to one of its atoms is too low, by up to about half where that atom is much the lighter.", "search": "The learned potential PET-MAD relaxed 112 starts, which were made by docking it at random sites. It then tried 96 changes to the lowest. Another learned potential relaxed 144 more starts. DFT relaxed 5 of the proposed structures.", "known_errors": ["Against 9 binding energies of H, O and small molecules on Ru, Rh and Ir, derived from measurements, the mean absolute error was 0.33 eV (29% of the mean size) in rev-vdW-DF2, 0.49 (43%) in r²SCAN+rVV10, 0.33 (29%) in optB88-vdW and 0.29 (25%) in RPBE. In rev-vdW-DF2, all of them were too strong. RPBE's error is mostly that of NH₃ and two alkanes, which it binds too weakly or not at all. In rev-vdW-DF2, 7 differences between them of over 0.2 eV (0.61 on average) were 25% off, and 100% had the right sign. So rev-vdW-DF2 missed our pass mark (0.2 eV and 25%, with differences under 50% off and 85% right in sign). Trends between faces are barely tested. No measured case had a halogen, a precursor or a large ligand, or was on Mo or a compound.", "A random 75 early fragments were searched again, about three times as hard and from another seed. In rev-vdW-DF2 that found a state over 0.1 eV lower (3% of a mean formation energy) in 6 of them, by at most 0.8 eV. The larger ones among them had had about 50 to 65 starts on PET-MAD, where later ones have 112."], "first_starts_that_became_something_else_on_PET-MAD": {"cyclo[CCHCHCHCHO]*": 1}, "formation_energy_eV": {"reaction": "5 CH4(g) + H2O(g) → CCHCHCHCHO* + 9 H2(g)", "rev-vdW-DF2": 4.11, "r²SCAN+rVV10": 4.48, "optB88-vdW": 4.22, "RPBE": 6.5, "range": "2.39 eV, 50% of their mean size (0.37 eV without RPBE)", "signs": "agree"}, "in_rev-vdW-DF2": {"bonded": "C to 4 Rh; C to 1 Rh (×4); O to 2 Rh", "bonds_to_the_slab_Å": {"C1–Rh(s)": [2.12, 2.13, 2.13, 2.15], "C2–Rh(s)": [2.27], "C4–Rh(s)": [2.16], "C6–Rh(s)": [2.16], "C8–Rh(s)": [2.25], "O10–Rh(s)": [2.18, 2.21]}, "own_bonds_Å": {"C1–C2": 1.46, "C2–C4": 1.43, "C4–C6": 1.47, "C6–C8": 1.43, "C8–O10": 1.35}, "bader_charge_e": -0.81, "bader_charges_e": {"C1": -0.39, "C2": -0.06, "C4": -0.06, "C6": -0.07, "C8": 0.53, "O10": -1.0}, "work_function_eV": {"clean": 5.15, "with_it": 4.79}, "d_band_centre_of_the_bonded_atoms_when_clean_eV": -1.73, "largest_move_of_a_slab_atom_Å": 0.2, "wavenumbers_cm-1": "148 162 210 274 284 335 367 373 392 448 516 610 705 791 811 859 891 911 1008 1086 1174 1204 1287 1324 1362 1417 2990 3006 3010 3024", "poses_and_their_eV_above_it_on_the_structures_mesh": [["C to 4 Rh; C to 1 Rh (×4); O to 2 Rh", 0.0], ["C to 3 Rh; C to 1 Rh (×4); O to 1 Rh", 0.01], ["C to 4 Rh; C to 1 Rh (×3); O to 2 Rh", 0.33], ["C to 4 Rh; C to 1 Rh (×4); O to 1 Rh", 0.36], ["C to 3 Rh; C to 1 Rh (×3); O to 1 Rh", 0.5]], "structure_Å": "C1 0.00 0.00 0.19; C2 0.52 1.05 1.06; H3 -0.22 1.68 1.55; C4 1.88 1.27 1.44; H5 2.06 2.07 2.17; C6 2.92 0.23 1.36; H7 2.60 -0.81 1.50; C8 4.30 0.49 1.59; H9 4.92 -0.34 1.97; O10 4.87 1.71 1.68; Rh(s) -0.70 1.29 -1.40; Rh(s) 1.37 -0.42 -1.39; Rh(s) -0.01 -2.12 0.04; Rh(s) -2.06 -0.45 0.02; Rh(s) 1.72 2.15 -0.52; Rh(s) 3.82 0.35 -0.60; Rh(s) 4.18 2.97 0.03; Rh(s) 6.27 1.26 0.02"}, "run_times": ["a search for a fragment's poses with the learned potential PET-MAD (82 atoms): 796 s on 16 vCPUs (Intel Xeon).", "relaxations with a learned potential, and not DFT (82 atoms): 17 s on one shared H100.", "rev-vdW-DF2 relaxation of a slab, 6 runs (72 to 82 atoms): 34 to 324 s each on 16 vCPUs (AMD EPYC, Intel Xeon).", "rev-vdW-DF2 single point on a slab, with a search for lower electronic states, 4 runs (72 to 82 atoms): 25 to 591 s each on 16 vCPUs (AMD EPYC, Intel Xeon).", "r²SCAN+rVV10 single point on a slab, with a search for lower electronic states, 2 runs (72 to 82 atoms): 122 to 173 s each on 16 vCPUs (AMD EPYC).", "optB88-vdW single point on a slab, with a search for lower electronic states, 2 runs (72 to 82 atoms): 38 to 141 s each on 16 vCPUs (AMD EPYC).", "RPBE single point on a slab, with a search for lower electronic states, 2 runs (72 to 82 atoms): 29 to 47 s each on 16 vCPUs (AMD EPYC).", "rev-vdW-DF2 force constants of an adsorbate by finite differences in the DFT code, 2 runs (82 atoms): 546 to 1,189 s each on 16 vCPUs (AMD EPYC, Intel Xeon)."]}